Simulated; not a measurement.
{"formula": "TiRh6Ir", "space_group": "Fm-3m", "property": "electric field gradients and quadrupole couplings", "method": {"name": "r²SCAN", "program": "dft", "known_error": "In our tests on 74 crystals, 83 quadrupole couplings of various elements lay typically 10% from the measured ones, and within 25% four times in five, though small ones can be far off."}, "notes": ["The gradients are for atoms at rest. Vzz is the tensor's principal value of largest size.", "Spin–orbit coupling is left out, which can move the gradients at and beside Ir. In our tests it moved some heavy elements' by next to nothing, and Bi's in Bi₂Se₃ by over half."], "caution": "Some of these results are doubtful; see the notes after them.", "structure": {"cell": {"a": 7.627}, "sites": [["Ti", "4a", 0, 0, 0], ["Rh", "24d", 0, 0.25, 0.25], ["Ir", "4b", 0.5, 0.5, 0.5]], "relaxed_in": "r²SCAN", "starting_structure": "a calculated one from the Open Quantum Materials Database"}, "values": {"sites": {"Ti": {"Vzz_1e21_V_per_m2": 0.0}, "Rh": {"Vzz_1e21_V_per_m2": -1.81, "asymmetry": 0.72, "Vzz_axis": "along ⟨100⟩"}, "Ir": {"Vzz_1e21_V_per_m2": 0.0}}}, "ground_state": {"method": "r²SCAN", "program": "dft", "energy_above_hull_meV_per_atom": 0, "magnetic_order": "none"}, "notes_on_the_results": {"notes": ["At Rh, a coarser mesh of k-points changes the gradient by 7%.", "By Löwdin's projections, Rh's d orbitals hold 8.21 electrons, and dxy + dx²−y² − (dxz + dyz)/2 − dz² is +0.02, with z along the axis of Vzz. These counts move charge from anions to cations, so they compare only between sites with like neighbours, and to about 0.03 electron. A positive imbalance makes Vzz more positive, but uneven p orbitals, which aren't counted, often outweigh it."]}, "run_times": {"this_property": ["r²SCAN single point with electric field gradients, 2 runs (8 atoms): 17 s (12×12×12 k-mesh) and 25 s (15×15×15 k-mesh) on 4 vCPUs (AMD EPYC).", "r²SCAN single point (8 atoms, 9×9×9 k-mesh): 9 s on 4 vCPUs (AMD EPYC).", "Together these used 3.4 vCPU-minutes."]}}